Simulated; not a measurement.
{"formula": "MgPd", "space_group": "P4/mmm", "property": "electric field gradients and quadrupole couplings", "method": {"name": "r²SCAN", "program": "our DFT code", "known_error": "In our tests on 74 crystals, 83 quadrupole couplings of various elements lay typically 10% from the measured ones, and within 25% four times in five, though small ones can be far off."}, "notes": ["The gradients are for atoms at rest. Vzz is the tensor's principal value of largest size. A coupling is the size of eQVzz/h, for the isotope's tabulated quadrupole moment Q (Stone, IAEA, INDC(NDS)-0833, 2021).", "The gradient at Pd is what is left of large parts that cancel. In our repeats of gradients over 0.3 × 10²¹ V/m² that passed our other checks, our DFT code's and VASP's sizes differed by over a quarter at 3 of 36 sites of Pd and 12 of 55 of Pt."], "caution": "Some of these results are doubtful; see the notes after them.", "values": {"sites": {"Mg": {"Vzz_1e21_V_per_m2": 0.31, "asymmetry": 0.0, "Vzz_axis": "along c (towards a neighbouring Mg)", "isotope": "25Mg", "quadrupole_coupling_size_MHz": 1.48, "highest_NQR_line_MHz": 0.445}, "Pd": {"Vzz_1e21_V_per_m2": -1.11, "asymmetry": 0.0, "isotope": "105Pd", "quadrupole_coupling_size_MHz": 17.7, "highest_NQR_line_MHz": 5.3}}}, "structure": {"cell": {"a": 3.204, "c": 3.056}, "sites": [["Mg", "1a", 0, 0, 0], ["Pd", "1d", 0.5, 0.5, 0.5]], "relaxed_in": "r²SCAN", "starting_structure": "a calculated one from the Open Quantum Materials Database"}, "ground_state": {"method": "r²SCAN", "program": "our DFT code", "energy_above_hull_meV_per_atom": 0, "magnetic_order": "none"}, "notes_on_the_results": {"notes": ["At Pd, a coarser mesh of k-points may change the gradient by up to a quarter, or by 0.04 × 10²¹ V/m² where it is small.", "The remaining notes are on the crystal's structure and ground state.", "The crystal's relaxation moved far from the starting structure."]}, "run_times": {"this_property": ["Our DFT code, r²SCAN single point with electric field gradients, 2 runs (2 atoms): 8 s (12,274 k-points) and 22 s (31,250 k-points) on 4 vCPUs (AMD EPYC)."]}}